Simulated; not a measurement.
{"formula": "CoMn2N2", "space_group": "I4/mmm", "property": "magnetic moments under pressure", "method": {"name": "r²SCAN, from cells of slightly less and more volume with the shape and atoms relaxed, at 0 K", "program": "dft", "known_error": "In our tests of r²SCAN on three strongly magnetic metals, the net moment's fall with pressure was within 12% of the measured one in two of them, but three times too small in YFe₂, and in 29 crystals whose d ln m/d ln V was 1 or more, another meta-GGA found no magnetic order in half, and typically differed by a factor of two in the rest."}, "notes": ["r²SCAN can give V, Cr or Mn moments that are too large, or that the real metal lacks, and may then make it far too soft. In one test, on ten metals in which a third or more of the atoms were of those elements and had at least 1 μB, three bulk moduli were 24 to 43% below the measured ones, and the rest within 18%.", "The remaining notes are on the crystal's structure and ground state.", "r²SCAN can give a metal moments that are too large, or that the real one lacks, and can choose the wrong order.", "r²SCAN's large moments on Mn made several metals' volumes over 5% too large in our tests.", "r²SCAN puts the magnetic metals Cr, Fe and Co too low in energy beside many of their compounds, so this crystal's energy above the hull may be too high."], "caution": "The crystal's structure or ground state is in some doubt; see the notes after the results.", "structure": {"cell": {"a": 2.939, "c": 11.568}, "sites": [["Co", "2a", 0, 0, 0], ["Mn", "4e", 0, 0, 0.3413], ["N", "4e", 0, 0, 0.1574]], "relaxed_in": "r²SCAN", "starting_structure": "a calculated one from the Alexandria database"}, "values": {"log_moment_slope_with_log_volume": 1.02, "hydrostatic_bulk_modulus_GPa": 144}, "ground_state": {"method": "r²SCAN", "program": "dft", "energy_above_hull_meV_per_atom": 77, "magnetic_order": "antiferromagnetic", "kind_of_order_is_decided_in_this_method": false}, "notes_on_the_results": {"notes": ["With 2% less and more volume (steps of 0.02 in ln V), and the shape and atoms relaxed, in the same magnetic order, the pressure changes by +2.95 and −2.82 GPa, which is a bulk modulus of 144 GPa. Each 1% of volume changes a by 0.35% and c by 0.29%.", "The integral of the spin density's size, which is 1.90 μB per atom, changes by −2.09% when squeezed and by +1.98% when stretched, so d ln m/d ln V is 1.02.", "The remaining notes are on the crystal's structure and ground state.", "Learned potentials relaxed some other structures of this formula and put them higher, and DFT didn't calculate them, so one may still be lower.", "The magnetic order is undecided, since the lowest states are too close to rank with confidence."]}, "run_times": {"this_property": ["r²SCAN relaxation in a fixed cell, 5 runs (10 atoms, 864 k-points, spin-polarised): from 7 s (2 steps) to 23 s (3 steps) on 16 vCPUs, summing to 68 s."]}}